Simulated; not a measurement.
{"formula": "Hf2Pt2CuZn", "space_group": "Ibam", "property": "electric field gradients and quadrupole couplings", "method": {"name": "r²SCAN", "program": "dft", "known_error": "These runs use's own PAW data, which differ from the ground state's."}, "notes": ["The gradients are for atoms at rest. Vzz is the tensor's principal value of largest size. A coupling is the size of eQVzz/h, for the isotope's tabulated quadrupole moment Q (Stone, IAEA, INDC(NDS)-0833, 2021).", "Spin–orbit coupling is left out, which can move the gradients at and beside Hf and Pt. In our tests it moved some heavy elements' by next to nothing, and Bi's in Bi₂Se₃ by over half.", "We haven't compared a gradient at Pt with measurement, so the known error doesn't cover it."], "caution": "Some of these results are doubtful; see the notes after them.", "values": {"sites": {"Hf": {"Vzz_1e21_V_per_m2": 10.7, "asymmetry": 0.01, "isotope": "177Hf", "quadrupole_coupling_size_MHz": 874, "highest_NQR_line_MHz": 187}, "Pt": {"Vzz_1e21_V_per_m2": -18.4, "asymmetry": 0.11, "Vzz_axis": "towards a neighbouring Hf"}, "Cu": {"Vzz_1e21_V_per_m2": -2.07, "asymmetry": 0.56, "isotope": "63Cu", "quadrupole_coupling_size_MHz": 11.0, "highest_NQR_line_MHz": 5.8}, "Zn": {"Vzz_1e21_V_per_m2": -6.14, "asymmetry": 0.16, "isotope": "67Zn", "quadrupole_coupling_size_MHz": 18.1, "highest_NQR_line_MHz": 5.41}}}, "structure": {"cell": {"a": 5.404, "b": 14.193, "c": 5.302}, "sites": [["Hf", "8j", 0.2053, 0.1707, 0], ["Pt", "8j", 0.2126, 0.3624, 0], ["Cu", "4a", 0, 0, 0.25], ["Zn", "4b", 0.5, 0, 0.25]], "relaxed_in": "r²SCAN", "starting_structure": "a calculated one from the Alexandria database"}, "ground_state": {"method": "r²SCAN", "program": "dft", "energy_above_hull_meV_per_atom": 55, "magnetic_order": "none"}, "notes_on_the_results": {"notes": ["Among the atoms of Pt, Vzz lies along 2 different directions.", "By Löwdin's projections in the DFT code, Pt's d orbitals hold 8.96 electrons, and dxy + dx²−y² − (dxz + dyz)/2 − dz² is −0.03, with z along the axis of Vzz. These counts move charge from anions to cations, so they compare only between sites with like neighbours, and to about 0.03 electron. A positive imbalance makes Vzz more positive, but uneven p orbitals, which aren't counted, often outweigh it.", "The gradient at Pt is what is left of large parts that cancel.", "At Hf, Cu and Zn, a coarser mesh of k-points may change the gradient by up to a quarter, or by 0.04 × 10²¹ V/m² where it is small."]}, "run_times": {"this_property": ["r²SCAN single point with electric field gradients (12 atoms, 864 k-points): 2.2 min on 4 vCPUs (Intel Xeon).", "r²SCAN single point with electric field gradients on a coarser k-mesh as a check (12 atoms, 480 k-points): 2.4 min on 4 vCPUs (Intel Xeon).", "r²SCAN single point (12 atoms, 480 k-points): 14 s on 16 vCPUs (AMD EPYC).", "Together these used 22 vCPU-minutes."]}}